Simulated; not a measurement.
{"formula": "Mg6GeO8", "space_group": "Fm-3m", "property": "point defect", "of": {"defect": "Cl on O's site", "site": ["O", "24e", 0.2274, 0, 0]}, "method": {"name": "r²SCAN supercell at one k-point, searched from several starting structures in PBEsol, corrected for its size, and set against HSE06's band edges", "program": "VASP 6.6.1, with our DFT code for the band edges and the permittivity, and pydefect 0.10.1 for the correction", "known_error": "Twenty donors' levels were 0.15 eV from measured ones on average, but the seven deeper than 0.1 eV were 0.4 off and the worst 1.4; formation energies were 0.5 eV off for Schottky and Frenkel pairs, nearly all in halides, and a like calculation of neutral oxygen vacancies was 0.8 eV off."}, "notes": ["The remaining notes are on the crystal's structure and ground state.", "The gap in r²SCAN is typically 20 to 30% too narrow, by our tests."], "caution": "Some of these results are doubtful; see the notes after them.", "values": {"host_band_gap_eV": 6.18, "stable_charges": [1, -1], "further_charges_may_be_stable": true, "transition_levels": [{"charges": "+1/-1", "above_valence_band_eV": 5.1, "below_conduction_band_eV": 1.08}], "formation_energy_with_fermi_level_at_valence_band_top_eV": {"+1": -1.27, "0": 3.83, "-1": 8.94}, "formation_energy_with_fermi_level_in_mid_gap_eV": 1.82, "growth_for_these_energies": {"favours_the_defect": "most", "chemical_potentials_from_elements_at_0_K_eV": {"Cl": -1.79, "O": -3.04}, "in_equilibrium_with": ["the phases into which the crystal would decompose, in its place", "elemental Ge", "solid MgO from the Materials Project", "solid MgCl₂ from the Materials Project"]}, "capture_of_a_carrier": {"charge_before": -1, "captures": "hole", "zero_phonon_line_eV": 5.1, "relaxation_energy_eV": 1.53, "mean_phonon_energy_meV": 58, "huang_rhys_factor": 26.5, "classical_barrier_to_nonradiative_capture_eV": 2.09, "emission_peak_if_radiative_eV": 3.58, "emission_width_at_300_K_eV": 0.78}}, "structure": {"cell": {"a": 8.386}, "sites": [["Mg", "24d", 0, 0.25, 0.25], ["Ge", "4a", 0, 0, 0], ["O", "8c", 0.25, 0.25, 0.25], ["O", "24e", 0.2274, 0, 0]], "relaxed_in": "r²SCAN", "starting_structure": "a calculated one from the Alexandria database"}, "ground_state": {"method": "r²SCAN", "program": "our DFT code", "energy_above_hull_meV_per_atom": 11, "magnetic_order": "none"}, "notes_on_the_results": {"notes": ["Charges from +1 to −1 were calculated, in a supercell of 90 atoms whose images lie 10.3 Å apart. There, at one mean-value k-point, away from Γ, VASP relaxed ten defect structures with PBEsol, and then, with r²SCAN, the best at each charge that the defect held. A relaxation stops, often at its first step in the second functional, once it is predicted to gain under 4 meV more in the first or 8 meV in the second, and that gain is counted. One that runs out of steps may have up to 50 meV left. The size correction (after Kumagai and Oba) uses a static permittivity of 8.7. Of two sites it is on the one that is lowest at a charge of +1, by 1.22 eV in PBEsol. Its other charges were started only there, and on another site its levels may differ.", "Aligned by the mean electrostatic potential, HSE06's valence-band top lies 0.83 eV below r²SCAN's, and its conduction-band bottom 0.21 eV above r²SCAN's, whose gap is 5.15 eV with the supercell's settings. Unless it is said below, a deep level stays put while those edges move, so its depth changes by that edge's shift.", "The level (+1/−1) takes more than one electron at once, but there the charge 0 lies 0.00 eV higher, so near that a negative U isn't shown.", "At a charge of +1, it has 4 Mg at 2.36 Å, 1 Ge at 2.66 Å and 4 O at 2.85 Å, where O had 1 Ge at 1.91 Å and 4 Mg at 2.11 Å, and lies 0.6 Å off the site. At a charge of −1, it has 4 Mg at 2.48 Å and 4 O at 2.63 Å, where O had 1 Ge at 1.91 Å and 4 Mg at 2.11 Å (of which 1 Ge is now 3.02 Å away), and lies 1.2 Å off the site.", "These energies put the crystal 11 meV per atom above its competing phases of other formulas, which is within the functional's error, so it is taken as level with them, which narrows the chemical potentials' range or fixes them.", "At a charge of −1 the defect can capture a hole from the valence-band top, which frees 5.10 eV. The atoms then move, by 2.1 amu^½ Å in mass-weighted distance, and give 1.53 eV to phonons, so the emission peaks at 3.58 eV. Of that relaxation, 0.44 eV is the correction for the cell's size, mostly for the ions' polarisation beyond it. The motion and its forces are only those within the cell. By the forces that set off that motion, the phonons' mean energy is 58 meV, and so the Huang–Rhys factor is 26. That makes the band 0.70 eV wide at half its height in the cold, and 0.78 eV at 300 K. The two states' parabolas cross 2.1 eV up, which is the classical barrier to capture without light. Any error in HSE06's gap passes into these energies. This capture is at the level (0/−1), 5.10 eV above the valence-band top and 1.08 eV below the conduction-band bottom. That isn't among the levels above, since the state at a charge of 0 misses being stable by 0.00 eV where it comes nearest. In that state, with one unpaired electron and 39% of the atoms' spin on one Ge, it has 4 Mg at 2.40 Å, 4 O at 2.72 Å and 1 Ge at 2.86 Å, where O had 1 Ge at 1.91 Å and 4 Mg at 2.11 Å, and lies 0.9 Å off the site. Stiff modes rule the phonons' mean energy, so the Huang–Rhys factor is a lower bound. The hole is taken from its band's edge, though by this method it first traps itself in this crystal, by 0.73 eV, which would lower the zero-phonon line by as much. In our tests in GaN, this method's emission peaks were 0.15 to 0.9 eV too low.", "Cl₂ and O₂ are taken as no richer than at 1000 K and 1 bar, and all else is at 0 K. With the Fermi level less than 1.27 eV above the valence-band top its energy is below zero, so it would form until it had pushed the Fermi level back.", "Only the nearest neighbours are listed, so longer bonds may be left out. HSE06 often makes so wide a gap too narrow, by a few tenths of an eV or, in the widest, by over 2 eV, so levels may lie further from one edge or both than is given, and one just inside the true gap may be missed. The edges' error also passes into the formation energies of charged states, and of those with a shallow or localised carrier."]}, "run_times": {"this_property": ["Our DFT code, r²SCAN single point (15 atoms, 4×4×4 k-mesh): 4 s on 4 vCPUs (AMD EPYC).", "Our DFT code, HSE06 single point with band energies (15 atoms, 4×4×4 k-mesh, bands at 1 k-point): 19 s on 16 vCPUs (AMD EPYC).", "Our DFT code, r²SCAN single point with band energies (15 atoms, 5×5×5 k-mesh, bands at 4 k-points): 4 s on 4 vCPUs (AMD EPYC).", "Our DFT code, r²SCAN DFPT Γ-point phonons, permittivity and Born charges with their ground state (15 atoms, 4×4×4 k-mesh, further k-points of its own for the field's response): 16 s on 16 vCPUs (AMD EPYC).", "pydefect, finite-size charge corrections, 10 runs: 2 to 4 s each on 4 vCPUs (AMD EPYC), summing to 30 s.", "Its runs, timed or not, include those on the perfect crystal, and any on an element, but not those behind its hull of competing phases."]}}